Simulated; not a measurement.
{"formula": "CrSnGeO6", "space_group": "P4_2nm", "property": "piezoelectric response", "method": {"name": "r²SCAN+U (U = 1 eV on Cr), from the Berry phases and stresses of strained cells, the Born charges and the vibrations at Γ, at 0 K, with those charges from Berry phases, and with the electronic permittivity in HSE06, in its magnetic order", "program": "dft", "known_error": "In our tests of r²SCAN on three crystals like wurtzite, d₃₃ was 2 to 20% from the measured one, and a soft crystal's coefficients, or those whose electrons' and atoms' parts largely cancel, can be much further off; none of those tests was on a magnet."}, "notes": ["Perturbation theory here doesn't take r²SCAN with spin, so the electronic permittivity, on which k² and g rest in part, is HSE06's. In our tests HSE06's electronic permittivity was 5% below the measured one in MnO, and 7 to 25% below PBEsol+U's in four oxides.", "The coefficients are the independent ones of one domain, in Voigt's notation, with x along a and y in the plane of a and b. e is for a held strain, and d for a free crystal. Both change sign in the inverted crystal.", "The values leave out spin–orbit coupling.", "The remaining notes are on the crystal's structure and ground state.", "r²SCAN+U can choose the wrong magnetic order, or give one to a crystal that really has none."], "caution": "Some of these results are doubtful; see the notes after them.", "structure": {"cell": {"a": 4.521, "c": 9.034}, "sites": [["Cr", "2a", 0, 0, 0], ["Sn", "2a", 0, 0, 0.3318], ["Ge", "2a", 0, 0, 0.6669], ["O", "4c", 0.1833, 0.1833, 0.8306], ["O", "4c", 0.2022, 0.2022, 0.5091], ["O", "4c", 0.2043, 0.2043, 0.1575]], "relaxed_in": "r²SCAN+U (U = 1 eV on Cr)", "starting_structure": "a calculated one from the Alexandria database"}, "values": {"largest_longitudinal_e_C_per_m2": 1.04, "largest_longitudinal_d_pC_per_N": 14.7, "largest_shear_d_pC_per_N": 38.3, "size_of_hydrostatic_d_pC_per_N": 0.2, "largest_longitudinal_g_mV_m_per_N": 61.0, "largest_thickness_coupling_k2_percent": 1.7, "largest_shear_thickness_coupling_k2_percent": 17.3, "largest_clamped_film_e31f_C_per_m2": 2.58, "largest_harvesting_figure_GPa": 25.5, "e_C_per_m2": {"e15": -1.4, "e31": 0.02, "e33": 0.14}, "d_pC_per_N": {"d15": -38.3, "d31": -0.1, "d33": 0.3}, "elastic_constants_GPa": {"C11": 312, "C12": 200, "C13": 167, "C33": 480, "C44": 36.6, "C66": 231}}, "ground_state": {"method": "r²SCAN+U", "program": "dft", "energy_above_hull_meV_per_atom": 61, "magnetic_order": "ferromagnetic", "kind_of_order_is_decided_in_this_method": false}, "notes_on_the_results": {"notes": ["The longitudinal e is largest in size along any direction 56° from c, at −1.04 C/m². Of that, −0.18 comes from the electrons with the atoms held, and −0.86 from the atoms' shifts, to which the vibration at 228 cm⁻¹ (52% O and 40% Ge, by kinetic energy) gives −0.52.", "A plate's most nearly longitudinal thickness vibration has a coupling k² of up to 1.7%, with the plate's normal along (x, y, z) = (0.82, 0.00, 0.58). Along it, the static permittivity with the cell held is 24.3, and the stiffness against stretching is 299 GPa. A shear thickness vibration's k² is up to 17.3%, with the normal along any direction normal to c. Its motion is along (x, y, z) = (0.00, 0.00, 1.00) if the normal lies along x, with an e of 1.40 C/m² in size and a stiffness at zero field of 36.6 GPa. The static permittivity along that normal is 29.0.", "In a film that its substrate holds in the plane, the transverse coefficient e₃₁,f, which is the charge on its faces for a stretch in the plane, is up to 2.58 C/m² in size, with the film's normal along (x, y, z) = (0.67, 0.67, 0.31). With that normal, e₃₁,f is +2.58 C/m² for a stretch along (x, y, z) = (−0.22, −0.22, 0.95), against +0.84 for one across that. Of the +2.58, +0.46 comes from the electrons with the atoms held, and +2.12 from the atoms' shifts, to which the vibration at 228 cm⁻¹ (52% O and 40% Ge, by kinetic energy) gives +1.23. The harvesting figure e₃₁,f²/ε is up to 25.5 GPa, with the normal along (x, y, z) = (0.66, 0.66, 0.35), where e₃₁,f is 2.56 C/m² in size and the film's relative permittivity is 29.1.", "In size, the largest longitudinal d is 14.7 pC/N, along any direction 55° from c. The largest voltage coefficient g of a plate with electrodes on its faces, which is d over the free crystal's permittivity, both along its normal, is 61.0 mV m/N, along any direction 47° from c. The largest shear coefficient of any cut is 38.3 pC/N in size, with the field along any direction normal to c, and the shear in a plane that contains the field. The hydrostatic coefficient, which is the polarisation that an equal pressure on all sides gives, is 0.2 pC/N in size. For a field along the polar axis, in whichever sense gives the larger result, the least of the three principal strain coefficients is −0.1 pC/N. That is no further from zero than its error of 0.8 pC/N, so its sign isn't settled.", "For comparison, the crystal was relaxed again and calculated wholly in PBEsol, with a U of 2.8 eV on Cr. Its volume there is 0.5% larger. Its gap on the k-mesh is then 0.41 eV. That gives a largest longitudinal e of 0.52 C/m² and d of 3.8 pC/N. That relaxation, and any run in PBEsol with phonons or Berry phases, count in this record's times, but not in its values.", "The remaining notes are on the crystal's structure and ground state.", "The magnetic order is undecided, since the lowest states are too close to rank with confidence.", "The gap depends on the order: in r²SCAN+U and on the same k-points, another state, with opposed spins and no net moment, has a gap that is 0.25 eV wider.", "In our tests on oxides of tetravalent or pentavalent Cr, so narrow a gap in r²SCAN with a U was typically a quarter of HSE06's. So it may be several times too narrow, though the only one that we could set against measurement was too wide."]}, "run_times": {"this_property": ["r²SCAN+U finite-difference Γ-point phonons with their ground state (18 atoms, 192 k-points, spin-polarised): 7.3 min on 16 vCPUs (AMD EPYC).", "r²SCAN+U single point with Berry-phase polarisation, 27 runs (18 atoms, spin-polarised): from 14 s (256 k-points) to 73 s (500 k-points) on 16 vCPUs (AMD EPYC), summing to 16 min.", "HSE06 single point (18 atoms, 75 k-points, spin-polarised): 2.6 min on 16 vCPUs (AMD EPYC).", "HSE06 DFPT permittivity and Born charges with their ground state (18 atoms, 75 k-points, further k-points of its own for the field's response, spin-polarised): 4.3 min on 32 vCPUs (AMD EPYC).", "PBEsol+U single point, 12 runs (18 atoms, spin-polarised): from 9 s (32 k-points, light settings) to 36 s (256 k-points) on 4 vCPUs (AMD EPYC), summing to 3.5 min.", "PBEsol+U search for the lowest filling of the orbitals, 2 runs (18 atoms, spin-polarised, light settings): 9 s (16 k-points) and 30 s (18 k-points) on 4 vCPUs (AMD EPYC).", "PBEsol+U relaxation (18 atoms, 100 k-points, spin-polarised, 6 steps): 12 s on 16 vCPUs (AMD EPYC).", "PBEsol+U single point with band energies (18 atoms, 192 k-points, bands at 73 k-points, spin-polarised): 20 s on 16 vCPUs (AMD EPYC).", "PBEsol+U single point with band energies, 2 runs (18 atoms, 192 k-points, spin-polarised): 27 s (bands at 13 k-points) and 28 s (bands at 6 k-points) on 4 vCPUs (AMD EPYC).", "PBEsol+U DFPT Γ-point phonons, permittivity and Born charges with their ground state (18 atoms, 192 k-points, further k-points of its own for the field's response, spin-polarised): 2.9 min on 16 vCPUs (AMD EPYC).", "PBEsol+U single point with Berry-phase polarisation, 5 runs (18 atoms, 500 k-points, spin-polarised): 19 to 61 s each on 16 vCPUs (AMD EPYC), summing to 3.1 min.", "Together these used 11 vCPU-hours."]}}